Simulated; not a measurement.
{"film": "amorphous In–Ga–Zn oxide (In:Ga:Zn = 3:1:1)", "defect": "one H in an oxygen vacancy", "method": "Plane-wave PAW DFT in VASP 6.6.1, with the potentials In_d, Ga_d_GW, Zn, O and H, at 450 eV, in a periodic amorphous cell of about 72 metal atoms, made self-consistent at the one k-point (¼, ¼, ¼). Each run begins with a rough one in PBEsol, which in a charged cell gives a BRMIX warning, as it starts from neutral atoms. Every run is a single point at a structure that r²SCAN relaxed in our DFT code, in a cell that a learned potential had quenched. A defect's structure is a minimum from a search about one site. It needn't be the lowest there, nor its charge the stable one. The cell has one defect for about 100 O, and a uniform background cancels any charge. Its O are matched to the perfect film's by the least movement, which also names any vacant site, and a distance from the defect is from the nearest of that site and its H. r²SCAN and LAK are meta-GGAs, and HSE06 is a screened hybrid. A quadrupole coupling, as NMR sees it, is C_Q = eQV_zz/h, where V_zz is the largest principal value in size of the electric field gradient at the nucleus, with the atoms at rest and no spin. η is that tensor's asymmetry, from 0 to 1, and near 1 the sign of C_Q means little. Q is 2.85783 for ²H, −25.58 for ¹⁷O, 772 for ¹¹⁵In, 107 for ⁷¹Ga and 122 for ⁶⁷Zn, in mb (Pyykkö, Mol. Phys. 116, 1328, 2018), the last good to 8%. The cores are frozen, so their polarisation is left out. The atoms described are any H, any hydroxyl's O, the nearest metal to any H on metal and, where electrons are trapped, the nearby metal or pair of metals whose spheres gain most s electrons in r²SCAN. Beside an H, those must also match the metals that hold the electrons in our DFT code. If that leaves no O or no metal, the most changed one is added, which is that within 4 Å whose 1s level the defect moves most, up or down. In, Ga and Zn count as bonded to O within 2.65, 2.35 and 2.5 Å, and to H within 2.45, 2.2 and 2.25, and H to O within 1.3.", "film's_making": "The film is modelled by 8 cubic, periodic and stoichiometric cells of 168 atoms, with no surface and no hydrogen of their own. A learned potential cooled each from a melt, at 10 K/ps from 1,900 to 700 K, at no pressure. r²SCAN relaxed the cells to zero pressure, though a cube keeps a shear stress of about 1 GPa, and aged them: it put a vacancy (neutral, and +2) or a proton at each O, or a hydride beside each metal atom, relaxed, undid that and relaxed again, and kept any form that was over 0.04 eV lower with no O–O or metal–metal bond. A wider search can still find lower ones. A sputtered or ALD film isn't made so, and its structure may differ.", "known_errors": "Against PySCF's r²SCAN with all electrons in 11 small molecules, the gradients at In, Ga and Zn were on average 10 to 12% too small with the usual potentials, and 2 to 4% with semicore ones, which free the next s and p shells. With either they were about 4% too small at O, and 3% too large at H. In four cells of amorphous InGaZnO₄, semicore potentials raised In's by 10%, Ga's by 9% and Zn's by 4%. No value here is corrected for that. In five defects' cells with the usual potentials, a cutoff of 600 eV or four k-points moved an element's in r²SCAN by under 1% on average. No larger cell was tried, and no second code has repeated a film.", "lab_check": "Against seven measured couplings of Zn, Ga and O in crystalline oxides and hydroxides, r²SCAN's median miss was 20%, which misses our bar of 15%, LAK's 20% and HSE06's 18%. r²SCAN's were 20 to 26% too small at three Ga, 43% at the one Zn, and up to 17% too large at three O. With semicore potentials, which we tried afterwards, its median miss was 18%. We found none at In or H, or in a film.", "series": "Quadrupole couplings: single H atoms in oxygen vacancies in amorphous In–Ga–Zn oxide (In:Ga:Zn = 3:1:1)", "cell": {"name": "cell 1, site 95", "atoms_with_no_defect": "In42 Ga14 Zn14 O98", "side_Å": 13.01, "film's_density_g/cm³": 6.27}, "charge": "−1", "hydrogen_is": "H on metal", "metals_about_the_vacant_site_in_the_perfect_film": "In2Zn", "atoms_within_4_Å_of_the_defect_or_described_below,_by_their_numbers_in_this_cell,_xyz_in_Å": "the vacant site: 1.52 -0.02 3.23; H 167: 0.00 0.00 0.00; In 11: 2.29 -1.37 3.12; Zn 69: 0.23 0.65 -1.62; In 3: -0.49 -1.84 -0.15; O 108: 2.06 -0.13 1.40; In 18: 0.16 0.95 1.76; In 26: 0.15 -0.64 4.70; Zn 61: 2.97 1.48 4.72; O 132: -0.95 -0.76 -2.27; O 89: -1.53 1.95 0.89; O 113: 1.72 0.50 5.90; O 124: -1.19 -0.48 2.94; O 143: -2.50 -1.19 0.33; O 80: 1.53 -2.40 0.05; O 114: 1.86 -0.37 -2.14; O 76: 3.91 1.73 3.10; Zn 64: -2.90 0.68 0.22; O 142: 0.18 2.54 -1.56; O 82: -0.27 2.38 3.28; Zn 58: 3.48 1.27 1.14; In 13: 3.01 -1.04 -0.48; O 91: 4.36 -1.60 3.28; O 127: 1.75 2.51 1.16; O 97: 1.96 -3.46 3.23; Ga 42: -1.52 3.03 -0.86; O 160: 2.78 -2.17 5.86; In 9: 1.44 3.60 2.90; Zn 59: 5.16 0.30 3.59; O 164: -1.05 -3.14 1.61; Zn 60: 0.73 -1.51 -3.28; O 151: 1.87 3.26 4.88; O 144: -2.85 1.91 -1.42; O 75: -0.10 -2.64 5.43; O 121: -1.42 0.36 5.64; Zn 67: 2.06 3.24 -0.68; O 115: -0.83 -3.71 -0.93; O 92: 3.33 1.74 -1.17", "about_this_form": ["A wider search in r²SCAN has since found a lower form at this site and charge.", "In r²SCAN this form's highest filled level lies over the conduction edge or within 0.3 eV of it, so in a larger cell the band may take its electrons.", "Its H is bonded as at charge +1, and metals nearby trap the two further electrons. Except in Ga-rich films with no In, such forms nearly always lie over their site's form at +1 in HSE06, even with the Fermi level at the conduction edge."], "nuclei": [{"nucleus": "²H of atom 167", "is": "an H on metal", "neighbours_(and_how_many_O_each_metal_has)": "Zn at 1.76 Å (3 O), In at 1.91 Å (5 O), In at 2.01 Å (5 O); nearest O at 2.49 and 2.57 Å", "C_Q_MHz": {"r²SCAN": -0.047, "LAK": -0.049, "HSE06": -0.05}, "η": {"r²SCAN": 0.12, "LAK": 0.14, "HSE06": 0.1}}, {"nucleus": "¹⁷O of atom 80", "is": "the most changed O within 4 Å", "neighbours_(and_how_many_O_each_metal_has)": "In at 2.04 Å (5 O), In at 2.08 Å (5 O), In at 2.11 Å (5 O)", "from_the_defect_Å": 2.85, "in_the_perfect_film": "In at 2.05 Å (5 O), In at 2.25 Å (5 O), In at 2.27 Å (5 O), In at 2.32 Å (6 O)", "moved_from_there_Å": 0.41, "in_the_perfect_film_in_r²SCAN": {"C_Q_MHz": 1.25, "η": 0.43}, "C_Q_MHz": {"r²SCAN": 4.94, "LAK": 4.5, "HSE06": 5.26}, "η": {"r²SCAN": 0.57, "LAK": 0.61, "HSE06": 0.56}}, {"nucleus": "⁶⁷Zn of atom 69", "is": "the nearest metal to an H on metal", "neighbours": "O at 1.89, 1.95 and 1.99 Å; H at 1.76 Å; nearest metal Zn at 2.77 Å", "from_the_defect_Å": 1.76, "in_the_perfect_film": "O at 1.91, 1.91, 2.01 and 2.03 Å; nearest metal Zn at 2.80 Å", "moved_from_there_Å": 0.21, "in_the_perfect_film_in_r²SCAN": {"C_Q_MHz": -15.4, "η": 0.98}, "C_Q_MHz": {"r²SCAN": -24.2, "LAK": -24.3, "HSE06": -25.3}, "η": {"r²SCAN": 0.85, "LAK": 0.84, "HSE06": 0.79}}, {"nucleus": "¹¹⁵In of atom 11", "is": "a metal with a share of the trapped electrons", "neighbours": "O at 2.08, 2.11 and 2.14 Å; nearest metal In at 2.76 Å", "from_the_defect_Å": 1.56, "in_the_perfect_film": "O at 2.11, 2.12, 2.12, 2.17 and 2.27 Å; nearest metal Zn at 3.25 Å", "moved_from_there_Å": 0.92, "s_electrons_gained_in_r²SCAN": 0.16, "in_the_perfect_film_in_r²SCAN": {"C_Q_MHz": -107, "η": 0.42}, "C_Q_MHz": {"r²SCAN": 284, "LAK": 285, "HSE06": 296}, "η": {"r²SCAN": 0.7, "LAK": 0.79, "HSE06": 0.76}}, {"nucleus": "¹¹⁵In of atom 26", "is": "a metal with a share of the trapped electrons", "neighbours": "O at 2.08, 2.14, 2.23 and 2.28 Å; nearest metal In at 2.76 Å", "from_the_defect_Å": 2.11, "in_the_perfect_film": "O at 2.09, 2.11, 2.15, 2.18 and 2.21 Å; nearest metal Ga at 3.20 Å", "moved_from_there_Å": 0.07, "s_electrons_gained_in_r²SCAN": 0.12, "in_the_perfect_film_in_r²SCAN": {"C_Q_MHz": -89, "η": 0.32}, "C_Q_MHz": {"r²SCAN": -241, "LAK": -255, "HSE06": -260}, "η": {"r²SCAN": 0.07, "LAK": 0.06, "HSE06": 0.06}}], "other_atoms_within_4_Å": {"columns": "the atom (and its neighbours), its distance from the defect in Å, C_Q in MHz in the perfect film in r²SCAN, the same here in r²SCAN, LAK and HSE06, and η here in r²SCAN", "rows": ["In 3 (5 O and 1 H, was 6 O) 1.91 -409 285 285 299 0.35", "O 108 (In3Zn, was In2Zn) 1.91 4.06 3.70 3.50 3.79 0.48", "In 18 (5 O and 1 H, was 6 O) 2.01 -302 -172 -170 -181 0.59", "Zn 61 (4 O, was 5 O) 2.57 27.4 -23.1 -23.6 -24.6 0.93", "O 132 (InGaZn2) 2.57 -3.46 -3.39 -3.20 -3.52 0.59", "O 89 (In2GaZn) 2.64 1.09 -0.71 -0.60 -0.79 0.43", "O 113 (In2GaZn) 2.73 2.36 -2.10 -1.98 -2.28 0.72", "O 124 (In3Ga) 2.77 -1.09 -1.97 -1.89 -2.11 0.40", "O 143 (In2GaZn) 2.79 -1.92 -2.16 -2.06 -2.20 0.53", "O 114 (In2Zn2) 2.86 3.03 -2.41 -2.31 -2.52 0.62", "O 76 (InZn3) 2.96 -3.46 -3.44 -3.29 -3.57 0.28", "Zn 64 (4 O) 2.98 -21.5 20.8 21.4 21.3 0.89", "O 142 (InGaZn2) 2.99 1.49 1.62 1.52 1.69 0.38", "O 82 (In3) 3.00 -3.02 -3.71 -3.54 -3.83 0.53", "Zn 58 (6 O, was 5 O) 3.15 -21.3 -11.8 -12.2 -12.3 0.65", "In 13 (5 O) 3.22 -234 -318 -315 -336 0.54", "O 91 (In2Zn2, was In2Zn) 3.25 -2.14 2.22 2.09 2.23 0.35", "O 127 (In2Zn2) 3.27 -3.11 -2.60 -2.42 -2.76 0.82", "O 97 (In2Zn) 3.47 4.65 3.58 3.40 3.85 0.92", "Ga 42 (5 O) 3.49 24.3 22.5 22.8 23.2 0.95", "O 160 (In2Ga) 3.62 4.81 4.19 3.94 4.49 0.55", "In 9 (5 O) 3.64 154 185 183 193 0.50", "Zn 59 (4 O) 3.67 21.2 19.4 19.8 20.0 0.72", "O 164 (InGa2Zn) 3.68 -2.17 -2.50 -2.37 -2.52 0.41", "Zn 60 (5 O, was 4 O) 3.68 -14.6 -15.4 -15.7 -16.0 0.75", "O 151 (In3Zn) 3.69 3.69 3.04 2.80 3.22 0.75", "O 144 (InGaZn) 3.72 4.34 4.17 3.93 4.30 0.62", "O 75 (In3Ga) 3.78 -3.26 -2.57 -2.35 -2.69 0.99", "O 121 (In2Ga) 3.82 5.30 5.43 4.92 5.72 0.59", "Zn 67 (5 O) 3.90 18.2 24.3 25.0 24.5 0.08", "O 115 (InGa2) 3.92 3.32 3.28 3.04 3.41 0.37", "O 92 (InZn3) 3.93 2.83 2.41 2.30 -2.54 0.97"]}, "run_times": ["r²SCAN ground state, with core levels and field gradients, in VASP, 2 runs (168 atoms): 529 to 928 s each on 16 vCPUs (AMD EPYC, Intel Xeon).", "LAK ground state, with core levels and field gradients, in VASP (168 atoms): 860 s on 16 vCPUs (AMD EPYC).", "HSE06 ground state, with core levels and field gradients, in VASP (168 atoms): 2,551 s on 16 vCPUs (AMD EPYC)."]}